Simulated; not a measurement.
{"material": "amorphous SiO₂/largely crystalline HfO₂ with an oxide layer of 50% Ga and 50% Sc, at 3.6×10¹⁴ cations/cm²", "family": "thinner and thicker dipole layers between amorphous silica and largely crystalline hafnia", "design": {"dopant": "Sc", "codopant": "Ga", "share": 50, "cations": 4}, "added_cations_1e14_per_cm2": {"Ga": 1.81, "Sc": 1.81}, "method": "Learned potentials made this structure. NEP89 quenched the two films, and PET-MAD relaxed them, and then, with every mass set to 25 u, melted the middle of the stack at 5000 K, held it at 3200 K for 4.5 ps, cooled it to 1400 K in 9 ps and then to 100 K, and relaxed it. r²SCAN at 500 eV (PAW, Γ point, dipole correction) then relaxed it for up to 12 steps, towards 0.12 eV/Å. Atoms tagged 0 stayed where the potentials put them, and those tagged 2 moved as one body. The undoped stacks' and crystalline oxides' values were calculated beforehand in the DFT code, with the same PAW files. A threshold shift is the vacuum step of a blank, which is the same stack with a layer of HfO₂, less this stack's. The blank's layer has as many cations as this one. What HSE06 adds to the blank is taken from a blank with eight. No cell was tested for whether bonds still join the silica to the hafnia.", "check_against_measurements": "At this dose the method failed its check. With La, Al and Y, mean shifts from the blank were 0.165 V off, where predicting no shift gives 0.166, though the three came out in the measured order. From the stack with no layer, which wasn't the check's zero, they were 0.05 V off. The measured values were interpolated or scaled from other doses, and the other elements and quantities are unchecked at this one. No measured shift was compared for Ga. Measured with Sc alone, in other stacks: −0.05 V for a whole film of its oxide, with fixed charge taken out (Adachi et al., ECS Transactions 11(4), 157, 2007).", "limits": "There is no silicon channel, gate metal or fixed charge, and the layer was put at the interface by hand. The potentials have no explicit long-range electrostatics. PET-MAD's energies favour large dipoles more than r²SCAN's do, so it probably exaggerates differences between layers. The slab's free faces can set its gap. The melt's height is fixed by an assumed volume for each oxide, which the added thickness mostly repeats.", "note": "This is one small glass. Its step scatters from glass to glass by 0.6 to 1.2 V, depending on the layer, so only the mean of many is a prediction. A state's shares are as the DFT code divides it among the atoms, and another division would give other shares.", "zero_of_the_shifts": "The blank only adds HfO₂ to HfO₂, which should shift nothing, yet its vacuum step lies 0.21 ± 0.05 V from that of the stack with no layer, for an unknown cause. So the zero of these shifts is unsure by about that much, and those from the blank were mostly more negative than the measured ones. This layer's mean shift is negative from the blank and positive from the stack with no layer, so the calculation doesn't show which way it moves a threshold.", "threshold_shift_of_all_cells_V": {"mean": -0.055, "standard_error": 0.077, "cells": 127, "mean_from_the_stack_with_no_layer": 0.153}, "r2SCAN": {"vacuum_step_hafnia_less_silica_eV": -0.647, "slab_gap_eV": 4.452, "highest_filled_state_shares": {"O": 0.95, "Si": 0.0, "Hf": 0.04, "Ga": 0.0, "Sc": 0.0}, "lowest_empty_state_shares": {"O": 0.37, "Si": 0.02, "Hf": 0.2, "Ga": 0.03, "Sc": 0.4}, "threshold_shift_V": -0.576, "largest_force_left_eV_per_angstrom": 0.09, "dopants": {"Ga": {"effective_coordination_number": 4.36, "oxygen_bond_angstrom": 1.9, "share_of_its_oxygens_on_Si": 0.0, "share_of_its_oxygens_on_Hf": 1.0}, "Sc": {"effective_coordination_number": 5.39, "oxygen_bond_angstrom": 2.104, "share_of_its_oxygens_on_Si": 0.25, "share_of_its_oxygens_on_Hf": 0.92}}, "Si_O_Si_bridges": 45, "oxygens_on_one_Si": 6, "O_O_bonds": 0}, "structure_from_the_learned_potentials": {"cell_angstrom": [10.5, 10.5, 28.0], "elements": "O O Si O Si O Si O O O O Si O Si O O Si O O O O O O Si O O O O Si O O O Si Si Si O O Si O O Si O Si O O Si Si O O Si O Si Si O Si Si O O O O O O O O O O O Si O O Si Si Hf O O Hf O Hf Hf O O O O O O Hf O Hf O O O O O Hf Hf O Hf Hf O O Hf Hf O O Hf Hf Hf O O Hf O Hf O O O O O O Hf Hf O O O Hf O Hf O O O O O O O O O O O O Hf O O O Hf Hf O O Ga Sc O O Ga O O Sc", "tags": "1110001100010010101011111100111101111010010011000101000010111001101101012222221122122222112122221221112112112121112222121212112111211111211211211111111111", "positions_angstrom": [[6.821, 2.46, 10.562], [3.065, 5.642, 10.126], [2.238, 6.693, 10.985], [10.055, 2.446, 9.193], [4.059, 4.326, 6.243], [10.076, 6.903, 8.035], [1.65, 6.448, 13.815], [7.877, 1.17, 12.603], [9.13, 8.247, 6.156], [6.52, 6.773, 7.998], [8.006, 0.011, 6.088], [4.264, 8.809, 10.781], [5.602, 4.932, 6.177], [1.937, 6.441, 5.935], [1.188, 7.426, 9.989], [5.473, 0.71, 6.826], [8.044, 4.834, 12.169], [7.048, 4.171, 8.23], [8.253, 6.421, 12.505], [9.766, 10.467, 7.941], [9.061, 0.37, 10.423], [5.434, 8.05, 10.0], [3.445, 9.572, 9.601], [2.96, 0.593, 9.533], [4.914, 3.963, 9.813], [8.811, 9.089, 12.429], [3.003, 5.303, 5.397], [2.064, 6.485, 7.561], [9.021, 0.17, 12.008], [6.959, 3.762, 12.834], [2.092, 3.371, 9.547], [4.892, 9.051, 18.363], [3.913, 1.186, 6.67], [7.776, 7.867, 11.974], [6.542, 3.879, 9.768], [4.594, 9.9, 11.951], [1.474, 6.049, 12.249], [9.46, 9.825, 6.451], [7.428, 4.942, 10.637], [7.665, 1.368, 8.283], [1.809, 9.397, 6.193], [7.841, 7.902, 10.317], [6.841, 5.403, 7.175], [6.835, 9.361, 8.202], [6.52, 8.162, 12.972], [0.951, 2.354, 10.063], [6.793, 7.977, 9.057], [0.389, 10.054, 5.668], [3.007, 0.001, 5.96], [4.062, 0.93, 12.138], [3.948, 2.685, 5.951], [3.407, 4.313, 9.307], [1.074, 7.456, 8.396], [0.328, 6.162, 5.63], [9.141, 1.09, 8.958], [9.542, 6.713, 6.508], [0.62, 2.365, 14.274], [3.537, 4.511, 7.724], [3.796, 1.454, 10.629], [5.293, 1.772, 12.749], [9.45, 4.185, 12.578], [3.166, 1.264, 8.115], [1.465, 8.93, 7.756], [0.828, 2.492, 11.662], [3.278, 7.789, 11.526], [2.218, 7.992, 5.431], [10.439, 0.334, 12.844], [6.737, 2.288, 12.194], [8.254, 5.712, 6.395], [1.399, 0.79, 9.864], [6.946, 0.243, 7.332], [1.082, 1.567, 12.982], [9.831, 8.866, 22.165], [2.828, 2.369, 20.596], [8.077, 4.773, 22.592], [8.08, 0.959, 21.077], [9.826, 2.371, 20.594], [4.579, 0.959, 21.08], [6.395, 2.636, 18.496], [2.973, 4.391, 17.129], [2.828, 7.616, 20.58], [1.08, 10.011, 22.597], [2.835, 9.465, 17.152], [8.083, 10.015, 22.598], [9.83, 5.089, 20.777], [6.33, 8.868, 22.169], [6.328, 10.343, 20.788], [1.081, 6.204, 21.06], [9.812, 6.426, 17.021], [1.012, 3.79, 18.648], [4.576, 10.014, 22.603], [8.008, 9.053, 18.253], [9.835, 7.617, 20.577], [2.83, 3.622, 22.178], [6.329, 3.625, 22.173], [8.077, 2.329, 22.549], [2.772, 2.776, 18.511], [9.828, 3.623, 22.176], [9.831, 10.343, 20.782], [6.639, 7.176, 16.466], [4.515, 0.204, 17.257], [10.001, 4.029, 14.516], [4.581, 2.327, 22.553], [8.057, 1.256, 18.953], [6.432, 7.772, 18.445], [1.08, 0.958, 21.076], [9.847, 2.601, 18.416], [1.155, 6.533, 18.917], [1.079, 7.568, 22.536], [9.838, 7.861, 18.382], [1.08, 4.767, 22.594], [2.699, 8.528, 15.286], [8.158, 3.734, 18.484], [9.964, 3.86, 16.651], [6.33, 5.09, 20.772], [8.082, 7.574, 22.531], [6.325, 2.37, 20.593], [2.831, 5.087, 20.78], [2.738, 7.918, 18.509], [8.08, 6.208, 21.058], [4.613, 3.631, 18.973], [4.581, 4.771, 22.594], [8.023, 6.489, 18.879], [2.829, 8.865, 22.168], [1.068, 1.286, 18.925], [6.441, 8.497, 14.944], [1.075, 2.324, 22.55], [4.574, 6.516, 18.773], [4.688, 9.35, 15.353], [6.376, 1.102, 16.986], [6.331, 7.62, 20.579], [0.856, 7.844, 14.192], [2.864, 1.435, 16.993], [10.184, 9.042, 16.702], [1.381, 10.143, 15.184], [9.718, 1.09, 16.984], [4.583, 7.574, 22.531], [6.202, 4.347, 17.106], [8.167, 5.174, 16.957], [2.829, 10.342, 20.784], [3.161, 6.908, 14.16], [4.599, 1.194, 18.968], [4.58, 6.206, 21.059], [1.042, 0.038, 17.274], [1.027, 9.079, 18.785], [7.933, 9.694, 15.387], [8.073, 0.149, 17.238], [10.111, 9.329, 14.734], [1.023, 5.289, 14.77], [2.367, 7.101, 16.701], [4.595, 4.99, 17.698], [8.281, 4.898, 15.03], [2.646, 1.026, 12.955], [1.114, 5.298, 17.184]]}, "structure_after_r2SCAN": {"cell_angstrom": [10.5, 10.5, 28.0], "elements": "O O Si O Si O Si O O O O Si O Si O O Si O O O O O O Si O O O O Si O O O Si Si Si O O Si O O Si O Si O O Si Si O O Si O Si Si O Si Si O O O O O O O O O O O Si O O Si Si Hf O O Hf O Hf Hf O O O O O O Hf O Hf O O O O O Hf Hf O Hf Hf O O Hf Hf O O Hf Hf Hf O O Hf O Hf O O O O O O Hf Hf O O O Hf O Hf O O O O O O O O O O O O Hf O O O Hf Hf O O Ga Sc O O Ga O O Sc", "tags": "1110001100010010101011111100111101111010010011000101000010111001101101012222221122122222112122221221112112112121112222121212112111211111211211211111111111", "positions_angstrom": [[6.849, 2.473, 10.564], [3.11, 5.659, 10.09], [2.272, 6.695, 10.952], [10.055, 2.446, 9.193], [4.059, 4.326, 6.243], [10.076, 6.903, 8.035], [1.761, 6.531, 13.75], [7.888, 1.174, 12.594], [9.13, 8.247, 6.156], [6.52, 6.773, 7.998], [8.006, 0.011, 6.088], [4.286, 8.828, 10.776], [5.602, 4.932, 6.177], [1.937, 6.441, 5.935], [1.198, 7.42, 9.983], [5.473, 0.71, 6.826], [8.073, 4.859, 12.146], [7.048, 4.171, 8.23], [8.333, 6.448, 12.434], [9.766, 10.467, 7.941], [9.056, 0.37, 10.408], [5.462, 8.057, 10.018], [3.478, 9.585, 9.584], [2.975, 0.598, 9.534], [4.917, 3.933, 9.807], [8.88, 9.106, 12.382], [3.003, 5.303, 5.397], [2.064, 6.485, 7.561], [9.039, 0.197, 11.992], [6.999, 3.783, 12.833], [2.093, 3.386, 9.521], [5.022, 9.274, 18.142], [3.913, 1.186, 6.67], [7.848, 7.883, 11.905], [6.544, 3.883, 9.769], [4.598, 9.924, 11.945], [1.543, 6.032, 12.219], [9.46, 9.825, 6.451], [7.398, 4.968, 10.634], [7.665, 1.368, 8.283], [1.809, 9.397, 6.193], [7.899, 7.921, 10.256], [6.841, 5.403, 7.175], [6.835, 9.361, 8.202], [6.566, 8.198, 12.846], [0.961, 2.366, 10.048], [6.793, 7.977, 9.057], [0.389, 10.054, 5.668], [3.007, 0.001, 5.96], [4.09, 0.965, 12.117], [3.948, 2.685, 5.951], [3.42, 4.308, 9.303], [1.074, 7.456, 8.396], [0.328, 6.162, 5.63], [9.141, 1.09, 8.958], [9.542, 6.713, 6.508], [0.67, 2.448, 14.237], [3.537, 4.511, 7.724], [3.83, 1.469, 10.604], [5.318, 1.802, 12.738], [9.487, 4.188, 12.48], [3.166, 1.264, 8.115], [1.465, 8.93, 7.756], [0.87, 2.526, 11.64], [3.29, 7.808, 11.49], [2.218, 7.992, 5.431], [10.461, 0.397, 12.8], [6.768, 2.313, 12.197], [8.254, 5.712, 6.395], [1.415, 0.799, 9.866], [6.946, 0.243, 7.332], [1.119, 1.614, 12.968], [9.939, 9.08, 21.968], [2.935, 2.583, 20.399], [8.184, 4.987, 22.394], [8.187, 1.173, 20.879], [9.933, 2.585, 20.396], [4.686, 1.173, 20.882], [6.483, 2.842, 18.303], [3.076, 4.584, 16.949], [2.935, 7.83, 20.382], [1.187, 10.225, 22.4], [2.943, 9.65, 16.952], [8.19, 10.229, 22.4], [9.937, 5.303, 20.58], [6.437, 9.082, 21.972], [6.435, 10.557, 20.59], [1.188, 6.418, 20.862], [9.908, 6.61, 16.836], [1.111, 3.985, 18.468], [4.683, 10.228, 22.405], [8.105, 9.254, 18.072], [9.942, 7.831, 20.38], [2.937, 3.836, 21.98], [6.436, 3.839, 21.976], [8.184, 2.543, 22.351], [2.88, 2.97, 18.313], [9.935, 3.837, 21.978], [9.938, 10.557, 20.584], [6.726, 7.342, 16.302], [4.61, 0.414, 17.036], [10.089, 4.149, 14.416], [4.688, 2.541, 22.356], [8.153, 1.457, 18.755], [6.533, 7.984, 18.273], [1.187, 1.172, 20.878], [9.941, 2.786, 18.238], [1.252, 6.741, 18.728], [1.186, 7.782, 22.338], [9.942, 8.04, 18.204], [1.187, 4.981, 22.396], [2.801, 8.691, 15.11], [8.249, 3.934, 18.328], [10.026, 4.024, 16.502], [6.437, 5.304, 20.574], [8.189, 7.788, 22.333], [6.432, 2.584, 20.395], [2.938, 5.301, 20.582], [2.839, 8.122, 18.321], [8.187, 6.422, 20.86], [4.716, 3.848, 18.792], [4.688, 4.985, 22.396], [8.127, 6.694, 18.687], [2.936, 9.079, 21.97], [1.177, 1.487, 18.721], [6.52, 8.643, 14.795], [1.182, 2.538, 22.353], [4.677, 6.726, 18.572], [4.788, 9.53, 15.165], [6.479, 1.297, 16.78], [6.439, 7.834, 20.381], [0.955, 7.93, 14.054], [2.952, 1.624, 16.785], [10.278, 9.213, 16.546], [1.452, 10.262, 14.997], [9.813, 1.262, 16.804], [4.69, 7.788, 22.333], [6.3, 4.539, 16.92], [8.258, 5.361, 16.8], [2.936, 10.556, 20.586], [3.268, 7.003, 14.066], [4.692, 1.406, 18.751], [4.687, 6.42, 20.861], [1.144, 0.222, 17.09], [1.136, 9.285, 18.602], [8.012, 9.825, 15.222], [8.164, 0.346, 17.058], [10.183, 9.4, 14.596], [1.122, 5.391, 14.71], [2.457, 7.285, 16.535], [4.694, 5.196, 17.504], [8.384, 5.077, 14.863], [2.678, 1.076, 12.924], [1.212, 5.48, 17.021]]}, "run_times": ["melt and quench of 2 cells with the learned potential PET-MAD, 64 runs (154 atoms): 1,962 to 5,348 s each on 4 vCPUs (AMD EPYC, Intel Xeon).", "r²SCAN relaxation, 128 runs (154 atoms): 89 to 797 s each on 16 vCPUs (AMD EPYC, Intel Xeon).", "HSE06 single point, 4 runs (154 atoms): 390 to 873 s each on 16 vCPUs (AMD EPYC, Intel Xeon)."]}